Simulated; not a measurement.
{"formula": "Ni2CoO2(BO3)", "space_group": "Pbam", "property": "magnetic ground state among collinear orders", "method": {"name": "r²SCAN+U (U = 2.4 eV on Ni and 2.3 eV on Co)", "program": "dft", "known_error": "On oxides and halides with a U in our tests, it told rightly whether a magnet has a net moment or is an antiferromagnet in 158 of 184, missed measured ordered moments by 0.3 μB on average, and gave an order to 10 of 11 that really have none. Its competing phases and elements may have used any of our builds. Put on one zero, their energies agreed within 0.13 meV per atom in nine of ten, but about one magnetic run in fifty ended in another state."}, "notes": ["The moments are spins alone, and a site's is that within a sphere whose radius is about 0.4 of its atom's shortest bond.", "A label such as Ni1 counts that element's sites, in the structure's order.", "In our tests on oxides of divalent Mn or Ni, the gap in r²SCAN with a U was mostly too narrow, by up to 1.8 eV."], "caution": "Some of these results are doubtful; see the notes after them.", "values": {"magnetic_order": "ferrimagnetic", "kind_of_order_is_decided_in_this_method": true, "net_moment_μB_per_formula_unit": 2.0, "magnetisation_T": 0.29, "site_moments_μB": {"Ni1": -1.68, "Ni2": 1.66, "Ni3": 1.67, "Co": 0.08, "O2": 0.1, "O3": 0.08, "O4": -0.06, "O5": 0.05}, "list_of_orders": [{"order": "the ground state's order (spins opposed in none of the Ni1–Ni1 pairs at 2.93 Å, none of the Ni2–Ni3 pairs at 3.02 Å and all of the Ni1–Ni3 pairs at 3.34 Å)", "energy_meV_per_magnetic_atom": -9.2}, {"order": "spins opposed in all of the Ni1–Ni1 pairs at 2.93 Å, half of the Ni2–Ni3 pairs at 3.02 Å and all of the Ni1–Ni3 pairs at 3.34 Å", "energy_meV_per_magnetic_atom": -5.1}, {"order": "spins opposed in none of the Ni1–Ni1 pairs at 2.93 Å, none of the Ni2–Ni3 pairs at 3.02 Å and half of the Ni1–Ni3 pairs at 3.34 Å", "energy_meV_per_magnetic_atom": -4.6}, {"order": "parallel spins", "energy_meV_per_magnetic_atom": 0}]}, "structure": {"cell": {"a": 9.183, "b": 11.96, "c": 2.932}, "sites": [["Ni", "2a", 0, 0, 0], ["Ni", "2d", 0, 0.5, 0.5], ["Ni", "4g", 0.0031, 0.2795, 0], ["Co", "4h", 0.2412, 0.8876, 0.5], ["B", "4h", 0.233, 0.1391, 0.5], ["O", "4g", 0.1136, 0.8573, 0], ["O", "4g", 0.1239, 0.4212, 0], ["O", "4h", 0.1185, 0.6404, 0.5], ["O", "4h", 0.1552, 0.0397, 0.5], ["O", "4h", 0.1586, 0.2392, 0.5]], "relaxed_in": "r²SCAN+U (U = 2.4 eV on Ni and 2.3 eV on Co)", "starting_structure": "a guess, made by putting other elements into another crystal's structure, and relaxing or resizing it with learned potentials"}, "ground_state": {"method": "r²SCAN+U", "program": "dft", "energy_above_hull_meV_per_atom": 0}, "notes_on_the_results": {"notes": ["By their coarse meshes of k-points, the list's energies can be several meV off.", "Spins are parallel out to 3.02 Å, and opposed in all of the Ni1–Ni3 pairs at 3.34 Å and in all at 4.45 Å.", "This is the lowest state found from 58 collinear starts. The list's distances and energies, per Ni, are from rougher runs with fewer k-points, on the structure relaxed from parallel spins. With the full k-points, and relaxed only where that promised a gain, this state lies 9.2 meV per Ni below parallel spins. Relaxing this order promised next to no gain, so its structure is the one to which the parallel start relaxed. The list leaves out further states, from −2.9 up.", "A run that starts from free atoms' orbitals, with high parallel spins, ends instead in another insulating state with moments of 3.0 μB. That lies 78 meV per atom above the lowest state that a search of the orbitals finds, with both on a starting guess that a learned potential had relaxed and DFT hadn't."]}}